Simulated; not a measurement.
{"formula": "SrWO4", "space_group": "P4/nbm", "property": "effective masses", "method": {"name": "r²SCAN without spin–orbit coupling or phonons, as the bare bands' conductivity masses, averaged over each edge's carriers at 300 K", "program": "The DFT code and BoltzTraP2 26.3.1", "known_error": "We have no test on bands as narrow as its holes', whose masses depend strongly on the functional, and whose real carriers often hop as small polarons, while in our tests the electrons' masses of 12 semiconductors were 8% off HSE06's."}, "notes": ["A carrier's mass is the harmonic mean over directions.", "The distance to the next band is the least at one k-point, among the states within 0.1 eV of the edge.", "Spin–orbit coupling on its heavy atoms can change the masses markedly.", "The remaining notes are on the crystal's structure and ground state.", "In a wide-gap oxide of Ti, V, Nb, Ta, Mo or W, the gap in r²SCAN is typically 0 to 15% below the measured edge of absorption, by our tests."], "values": {"electron_mass_mₑ": 1.5, "electron_masses_by_direction_mₑ": {"in the ab plane": 1.6, "along c": 1.3}, "electron_density_of_states_mass_mₑ": 1.4, "effective_density_of_conduction_states_at_300_K_per_cm3": 4.3e+19, "conduction_bottom_at": "Γ", "distance_to_the_next_conduction_band_eV": 0.34, "hole_mass_mₑ": 3.7, "hole_masses_by_direction_mₑ": {"in the ab plane": 2.7, "along c": 14}, "hole_density_of_states_mass_mₑ": 12, "effective_density_of_valence_states_at_300_K_per_cm3": 9.9e+20, "valence_top_at": "Γ", "distance_to_the_next_valence_band_eV": 0.0}, "structure": {"origin_choice": 2, "cell": {"a": 5.864, "c": 5.079}, "sites": [["Sr", "2a", 0.25, 0.25, 0], ["W", "2d", 0.75, 0.25, 0.5], ["O", "8m", 0.0825, 0.9175, 0.2777]], "relaxed_in": "r²SCAN", "starting_structure": "a guess, made by putting other elements into another crystal's structure, and relaxing or resizing it with learned potentials"}, "ground_state": {"method": "r²SCAN", "program": "dft", "energy_above_hull_meV_per_atom": 46, "magnetic_order": "none"}, "notes_on_the_results": {"notes": ["Two bands meet at the valence top.", "The remaining notes are on the crystal's structure and ground state.", "The crystal's relaxation began in space group P2/c with 12 atoms in the primitive cell, and ended within 0.03 Å of the higher symmetry of space group P4/nbm.", "The crystal lies 46 meV per atom above another structure of this formula, one from the Materials Project in space group I4_1/a."]}, "run_times": {"this_property": ["r²SCAN single point with band energies, 2 runs (12 atoms, 48 k-points): 7 s (bands at 1 k-point) and 12 s (bands at 42 k-points) on 4 vCPUs (AMD EPYC).", "r²SCAN single point with band energies, 4 runs (12 atoms, 48 k-points): from 8 s (bands at 210 k-points) to 12 s (bands at 320 k-points) on 16 vCPUs (AMD EPYC), summing to 41 s.", "BoltzTraP2, band interpolation and Boltzmann transport (12 atoms, 6 bands, 475 irreducible k-points): 5 s on 4 vCPUs (Intel Xeon).", "Together these used 13 vCPU-minutes."]}}